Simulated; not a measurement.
{"formula": "CaSiN2", "space_group": "Pbca", "property": "relaxed structure and ground state", "method": {"name": "r²SCANh", "program": "dft", "in_general": "The crystal is relaxed with density functional theory in a plane-wave PAW code, using r²SCANh, a hybrid of r²SCAN with a tenth of exact exchange, with spin. DFT starts from a learned potential's guess (PET-MAD or PET-OMat) where that lies near the starting structure, and from the starting structure too where the guess goes far. A few collinear magnetic orders are tried wherever a moment survives, and the relaxation keeps the starting symmetry unless such an order lowers it. All this is at 0 K, for perfectly ordered crystals, without zero-point energy, spin–orbit coupling, a Hubbard U or long-range dispersion forces. Here r²SCAN relaxes each crystal first and searches its magnetic orders. r²SCANh then relaxes it again on a coarser k-mesh, and its energy is corrected to the usual mesh by the change that r²SCAN shows between the two. That leaves an error of about 2 meV per atom in an insulator, and up to 20 in a metal. Where both functionals give a crystal no moments and a gap of over 0.15 eV, and r²SCAN shows that the coarser mesh displaces its structure, that is corrected in the same way."}, "structure": {"cell": {"a": 5.112, "b": 10.178, "c": 14.762}, "sites": [["Ca", "8c", 0.1517, 0.2255, 0.1876], ["Ca", "8c", 0.2409, 0.5093, 0.5652], ["Si", "8c", 0.1832, 0.23, 0.4373], ["Si", "8c", 0.2271, 0.5165, 0.812], ["N", "8c", 0.0948, 0.523, 0.2157], ["N", "8c", 0.149, 0.7233, 0.0354], ["N", "8c", 0.1961, 0.5732, 0.4091], ["N", "8c", 0.2232, 0.1799, 0.8383]], "relaxed_in": "r²SCANh", "starting_structure": "a measured one from the Crystallography Open Database", "before_relaxation": {"space_group": "Pbca", "cell": {"a": 5.123, "b": 10.207, "c": 14.823}, "sites": [["Ca", "8c", 0.1538, 0.2259, 0.1876], ["Ca", "8c", 0.2414, 0.5097, 0.565], ["Si", "8c", 0.1828, 0.23, 0.4372], ["Si", "8c", 0.2265, 0.5166, 0.8121], ["N", "8c", 0.0949, 0.5226, 0.2155], ["N", "8c", 0.1495, 0.7239, 0.0354], ["N", "8c", 0.1972, 0.5732, 0.409], ["N", "8c", 0.2238, 0.1798, 0.8382]]}}, "values": {"volume_Å3_per_atom": 12.0, "density_g_per_cm3": 3.33, "formation_energy_eV_per_atom": -1.444, "band_gap_eV": 4.75, "least_direct_gap_eV": 4.75, "magnetic_order": "none"}, "measured": ["Measured at 150 K: a = 5.123 Å, b = 10.207 Å and c = 14.823 Å (Gál et al., Inorganic Chemistry, 2004; COD 4311197). The relaxed volume is 0.9% smaller. In the measured cell, the relaxed fractional coordinates put every atom within 0.02 Å of its measured place."], "notes_on_the_results": {"notes": ["Relaxed CaSiN₂: space group Pbca, 64 atoms in the primitive cell, 12.00 Å³ per atom, 3.33 g/cm³", "Neighbours: Ca1 has 8 N at 2.42 to 3.10 Å, 2 Si at 3.02 and 3.10 Å and 1 Ca at 3.03 Å [2 more N at 3.67 to 3.70 Å]. Ca2 has 6 N (4 at 2.40 to 2.47 and 2 at 2.80 to 3.02 Å), 1 Si at 2.96 Å and 1 Ca at 3.03 Å [2 more N at 3.27 to 3.36 Å]. Si1 and Si2 have 4 N at 1.73 to 1.76 Å [SiN₄ tetrahedron, angles 104 to 120°]. N1 and N3 have 2 Si at 1.73 to 1.76 Å (126 to 129° apart) and 4 Ca (2 at 2.40 to 2.47 and 2 at 2.76 to 3.07 Å). N2 and N4 have 2 Si at 1.73 to 1.75 Å (131 to 136° apart) and 3 Ca (2 at 2.42 to 2.47 and 1 at 2.80 to 3.10 Å). The shortest Si–Si distance is 3.12 Å.", "Formation energy: −1.444 eV per atom, from fcc Ca (space group Fm-3m), Si (space group Fd-3m) and N₂ molecules.", "Magnetism: no moments.", "r²SCAN had relaxed the crystal to 12.06 Å³ per atom.", "Band gap (r²SCANh): 4.75 eV, direct, at Γ. On this structure r²SCAN's gap is 4.01 eV, and direct."]}, "run_times": {"this_calculation": ["The learned potential PET-MAD, first guess at the structure, which DFT may not use (64 atoms): 13 s on 4 vCPUs (Intel Xeon).", "r²SCAN single point, 2 runs (64 atoms): 22 s (6 k-points) and 80 s (16 k-points, spin-polarised) on 4 vCPUs (Intel Xeon).", "r²SCAN single point (64 atoms, 60 k-points): 3 s on one H100 GPU.", "r²SCAN single point (64 atoms, 60 k-points): 45 s on 16 vCPUs (Intel Xeon).", "r²SCAN relaxation (64 atoms, 16 k-points, 6 steps): 18 s on 16 vCPUs (AMD EPYC).", "r²SCANh relaxation (64 atoms, 6 k-points, 4 steps): 1.9 min on 16 vCPUs (Intel Xeon).", "r²SCAN single point with band energies, 2 runs (64 atoms, 16 k-points): 28 s (bands at 4 k-points) and 33 s (bands at 36 k-points) on 16 vCPUs (AMD EPYC).", "r²SCANh single point with band energies (64 atoms, 8 k-points, bands at 1 k-point): 47 s on 32 vCPUs (Intel Xeon).", "Together these used 96 vCPU-minutes and 3 s of an H100."]}}